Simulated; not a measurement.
{"formula": "LiCaTa2O6F", "space_group": "Imma", "property": "refractive index and optical absorption", "method": {"name": "r²SCAN by independent particles, moved to HSE06's gap, without excitons, local fields, phonons or spin–orbit coupling", "program": "dft", "known_error": "In our tests on 54 crystals with direct gaps over 1.2 eV, it missed the refractive index measured below the gap by 3% on average, while Abbe numbers were about a quarter too high, and absorption near the edge was often only half the measured."}, "notes": ["The onsets share the error of HSE06's gap. In our tests on 35 oxides of early transition metals to which it gave over 4 eV, HSE06's gap was always wider than the measured one, mostly an edge of absorption, by 1.0 eV on average.", "The remaining notes are on the crystal's structure and ground state.", "In a wide-gap oxide of Ti, V, Nb, Ta, Mo or W, the gap in r²SCAN is typically 0 to 15% below the measured edge of absorption, by our tests."], "caution": "Some of these results are doubtful; see the notes after them.", "structure": {"cell": {"a": 7.282, "b": 7.383, "c": 10.339}, "sites": [["Li", "4c", 0.25, 0.25, 0.25], ["Ca", "4a", 0, 0, 0], ["Ta", "4b", 0, 0, 0.5], ["Ta", "4d", 0.25, 0.25, 0.75], ["O", "4e", 0, 0.25, 0.4349], ["O", "4e", 0, 0.25, 0.8244], ["O", "16j", 0.1979, 0.058, 0.6237], ["F", "4e", 0, 0.25, 0.1316]], "relaxed_in": "r²SCAN", "starting_structure": "a calculated one from the Materials Project"}, "values": {"refractive_index_at_long_wavelengths": 1.95, "electronic_permittivity": 3.82, "refractive_index_at_589_nm": 2.0, "refractive_index_at_589_nm_by_polarisation": {"along a": 1.97, "along b": 2.02, "along c": 1.99}, "birefringence_at_long_wavelengths": 0.044, "birefringence_at_589_nm": 0.05, "abbe_number": 32, "onset_of_direct_absorption_at_1_per_μm_eV": 5.73, "onset_above_band_gap_eV": 0.39, "onset_of_direct_absorption_at_10_per_μm_eV": 5.9, "direct_absorption_at_589_nm_per_μm": 0, "efficiency_of_an_ideal_solar_cell_0.5_μm_thick_by_direct_absorption_percent": 0.0}, "ground_state": {"method": "r²SCAN", "program": "dft", "energy_above_hull_meV_per_atom": 40, "magnetic_order": "none"}, "notes_on_the_results": {"notes": ["Every transition is moved up by 1.10 eV, which makes the least direct gap 5.70 eV, as in HSE06. The band gap in HSE06 is 5.35 eV, and without phonons nothing is absorbed between the two.", "The transition across r²SCAN's least direct gap, at Γ, is weak: its Kane energy 2|p|²/m is 0.03 eV, as a mean over polarisations (0.00 along a, 0.08 along b and 0.00 along c). The first transition at that point whose mean Kane energy is 1 eV or more lies 0.06 eV higher.", "The polarisations' onsets lie close together: their spread, from where one reaches 1 per μm to where all do, is 0.02 eV.", "Up to 13 eV, the mean ε₂, smoothed by 0.1 eV, has peaks of 9.9 at 6.7 eV and 2.8 at 10.0 eV.", "Spin–orbit coupling, which is left out, narrows the least direct gap by 0.17 eV, and may move the onsets by as much."]}, "run_times": {"this_property": ["HSE06 single point with band energies (22 atoms, 3×3×3 k-mesh, bands at 10 k-points): 26 s on 16 vCPUs (AMD EPYC).", "r²SCAN single point with independent-particle optics (22 atoms, 4×4×4 k-mesh, 174 bands, k·p interpolation between the k-points): 3.1 min on 4 vCPUs (Intel Xeon).", "r²SCAN single point with independent-particle optics (22 atoms, 4×4×4 k-mesh, 1 k-point for the optics, 70 empty bands): 29 s on 4 vCPUs (Intel Xeon).", "Together these used 21 vCPU-minutes."]}}